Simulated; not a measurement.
{"formula": "Sc4AuSnC2", "space_group": "P-6m2", "property": "a calculation that gave no result", "of": {"calculation": "magnetocrystalline anisotropy", "settings": {"functional": "r2SCAN", "self-consistent": false}}, "method": {"name": "magnetocrystalline anisotropy, for the crystal as relaxed in r²SCAN", "program": "dft"}, "caution": "The crystal's structure or ground state is in some doubt; see the notes after the results.", "structure": {"cell": {"a": 3.386, "c": 14.103}, "sites": [["Sc", "2g", 0, 0, 0.3239], ["Sc", "2h", "1/3", "2/3", 0.1526], ["Au", "1a", 0, 0, 0], ["Sn", "1d", "1/3", "2/3", 0.5], ["C", "2i", "2/3", "1/3", 0.2387]], "relaxed_in": "r²SCAN", "starting_structure": "a calculated one from the Open Quantum Materials Database"}, "ground_state": {"method": "r²SCAN", "program": "dft", "energy_above_hull_meV_per_atom": 58, "magnetic_order": "ferromagnetic", "kind_of_order_is_decided_in_this_method": false}, "notes_on_the_results": {"notes": ["The anisotropy is not settled, since the spins' response to spin–orbit coupling could not be solved.", "The remaining notes are on the crystal's structure and ground state.", "The magnetic order is undecided, since a rougher run with opposed spins, which are slight within the atomic spheres, ended near or below parallel spins and wasn't followed up. DFT often gives a metal weak moments that the real one lacks, so this one's may not be real."]}, "run_times": {"this_calculation": ["r²SCAN single point with force-theorem magnetic anisotropy, stopped by an error (8 atoms, 363 k-points, spin-polarised): 26 s on 16 vCPUs (AMD EPYC)."]}}